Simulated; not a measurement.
{"formula": "FeH2Cl2", "space_group": "Cccm", "property": "effective masses", "method": {"name": "r²SCAN+U+rVV10 without spin–orbit coupling or phonons, as the bare bands' conductivity masses, averaged over each edge's carriers at 300 K", "program": "The DFT code and BoltzTraP2 26.3.1"}, "notes": ["The layers lie in the ab plane.", "A carrier's mass is the harmonic mean over directions.", "The distance to the next band is the least at one k-point, among the states within 0.1 eV of the edge.", "The moments are held in their order, which a real crystal may have lost at 300 K. Another order, even of nearly the same energy, can halve or double a heavy mass.", "Values are capped at 50 mₑ. A heavier mass is only rough, and the interpolation's noise can make it far too light.", "These masses can depend strongly on the U, and with the same U two codes differed by a quarter in one of our tests. Real carriers in such a crystal may hop as small polarons, which are left out.", "The remaining notes are on the crystal's structure and ground state.", "In our tests on five chlorides and bromides, the gap in r²SCAN with a U was up to 1.5 eV too narrow.", "r²SCAN+U+rVV10 can choose the wrong magnetic order, or give one to a crystal that really has none."], "caution": "Some of these results are doubtful; see the notes after them.", "values": {"electron_mass_mₑ": 40, "electron_masses_by_direction_mₑ": {"along b": 17, "along c": "over 50", "along a": "over 50"}, "electron_mass_within_layers_mₑ": 31, "electron_density_of_states_mass_mₑ": 18, "effective_density_of_conduction_states_at_300_K_per_cm3": 1.9e+21, "distance_to_the_next_conduction_band_of_its_spin_eV": 0.0, "hole_mass_mₑ": 5.1, "hole_masses_by_direction_mₑ": {"along a": 2.8, "along c": 5.3, "along b": 25}, "hole_mass_within_layers_mₑ": 5.0, "hole_density_of_states_mass_mₑ": 6.3, "effective_density_of_valence_states_at_300_K_per_cm3": 4e+20, "distance_to_the_next_valence_band_of_its_spin_eV": 0.0}, "structure": {"cell": {"a": 5.355, "b": 5.513, "c": 12.793}, "sites": [["Fe", "4a", 0, 0, 0.25], ["H", "8l", 0.199, 0.296, 0], ["Cl", "8k", 0.25, 0.25, 0.3518]], "relaxed_in": "r²SCAN+U+rVV10 (U = 2.5 eV on Fe)", "starting_structure": "a calculated one from the Alexandria database"}, "ground_state": {"method": "r²SCAN+U+rVV10", "program": "dft", "energy_above_hull_meV_per_atom": 59, "magnetic_order": "antiferromagnetic"}, "notes_on_the_results": {"notes": ["Electrons: 17.1 mₑ along b, 98 along c and 180 along a, with a harmonic mean of 40.4. Within the layers the mass runs from 17.1 mₑ along b to 180 along a, with a harmonic mean of 31.3, or 25.5 with the heavier counted as 50. Their density-of-states mass, with all bands and valleys, is 17.8 mₑ. At the edge's own wavevector, the next band of its spin lies 0.05 eV higher. Among the states within 0.1 eV of the edge, that vertical distance falls to zero.", "The magnetic cell is twice as large as the crystal's primitive cell. That folds the bands, so the next band can be the same one, brought from another wavevector.", "The remaining notes are on the crystal's structure and ground state.", "The crystal's relaxation began in space group C2/c with 10 atoms in the primitive cell, and ended within 0.03 Å of the higher symmetry of space group Cccm."], "on_the_method": {"known_error": "We have no test on magnets or on bands as narrow as its electrons' and holes', whose masses depend strongly on the functional and the U, and whose real carriers often hop as small polarons."}}, "run_times": {"this_property": ["r²SCAN+U+rVV10 single point with band energies, 5 runs (20 atoms, 100 k-points, spin-polarised): from 14 s (bands at 51 k-points) to 80 s (bands at 320 k-points) on 16 vCPUs, summing to 3.3 min.", "BoltzTraP2, band interpolation and Boltzmann transport (20 atoms, 16 bands, 313 irreducible k-points): 8 s on 4 vCPUs (AMD EPYC).", "Together these used 53 vCPU-minutes."]}}